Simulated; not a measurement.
{"formula": "Tl2SrFe3F12", "space_group": "C2/m", "property": "relaxed structure and formation energy", "method": {"name": "r²SCAN+U (U = 2.5 eV on Fe)", "program": "our DFT code", "known_error": "On oxides and halides with a U in our tests, it missed measured formation enthalpies by 0.03 eV per atom and volumes by 1% on average. Its competing phases and elements may have used any of our builds. Put on one zero, their energies agreed within 0.13 meV per atom in nine of ten, but about one magnetic run in fifty ended in another state."}, "notes": ["A learned potential took the relaxation's first steps, and DFT finished it. No distortion of lower symmetry was looked for, except any that an order of spins or orbitals brings, so the crystal may be unstable against one.", "The values with spin–orbit coupling rest on a further run, with no atom moved and the spins started along c. All the others leave it out. In our tests on six compounds, our DFT code and VASP differed by 0.01 eV per atom on average in the coupling's effect on the formation energy.", "The hull is built from a list of measured and predicted phases of these elements, in the same method. Most of those were relaxed by a learned potential and then loosely by DFT, which in a few left the potential's cell as it was.", "The energies of the metals with a U, and of O₂, F₂ and Cl₂, each have a shift that is fitted to measured formation enthalpies.", "In our tests on fluorides of Cr and Co, the method favoured the metal's higher valence by about 0.2 eV per metal atom, which bears on the energy above the hull.", "A label such as Fe1 counts that element's sites, in the structure's order.", "Our list of phases has no other structure of this formula, so none was compared.", "In our tests on five chlorides and bromides, the gap in r²SCAN with a U was up to 1.5 eV too narrow. We have tested no fluoride, whose gap may be several eV too narrow.", "r²SCAN+U can choose the wrong magnetic order, or give one to a crystal that really has none.", "With a U, an order of the d orbitals can distort a crystal far more than it really does."], "caution": "Some of these results are doubtful; see the notes after them.", "values": {"formation_energy_eV_per_atom": -2.749, "energy_above_hull_meV_per_atom": 17, "band_gap_eV": 0.56, "gap_is_direct": true, "least_direct_gap_eV": 0.56, "density_g_per_cm3": 5.3, "volume_Å3_per_atom": 15.53, "magnetic_order": "ferrimagnetic", "kind_of_order_is_decided_in_this_method": false, "net_moment_μB_per_formula_unit": 4.0, "formation_energy_with_spin_orbit_eV_per_atom": -2.727, "band_gap_with_spin_orbit_eV": 0.56, "dimensions_of_bonding": 3, "is_polar": false, "nearest_neighbours_Å": {"Fe–F": 1.91, "Tl–F": 2.53, "Sr–F": 2.54}, "neighbours": {"Tl": "3 F (1 at 2.53 and 2 at 2.64 Å) [TlF₃ trigonal pyramid]", "Sr": "12 F at 2.54 to 2.97 Å [distorted SrF₁₂ icosahedron]", "Fe1": "6 F (2 at 1.96 and 4 at 2.11 Å) [FeF₆ octahedron, angles 83 to 97°]", "Fe2": "6 F (2 at 1.91, 2 at 1.92 and 2 at 1.98 Å) [FeF₆ octahedron, angles 85 to 95°]", "F1 and F4": "1 Fe at 1.91 to 1.96 Å, 1 Tl at 2.53 to 2.64 Å and 1 Sr at 2.54 to 2.59 Å", "F2 and F3": "2 Fe at 1.92 to 2.11 Å (144 to 148° apart) and 1 Sr at 2.87 to 2.97 Å"}, "shortest_distances_of_other_pairs_Å": {"Sr–Fe": 3.53, "Fe–Fe": 3.79, "Tl–Tl": 3.88}, "lowest_mixture_of_other_formulas": [{"formula": "TlFe2F6", "space_group": "Pnma", "share_of_atoms": 0.5, "formation_energy_eV_per_atom": -2.481, "structure_is_by_analogy": true}, {"formula": "TlFeF4", "space_group": "C2/c", "share_of_atoms": 0.333, "formation_energy_eV_per_atom": -2.45, "structure_is_by_analogy": true}, {"formula": "SrF2", "space_group": "Fm-3m", "share_of_atoms": 0.167, "formation_energy_eV_per_atom": -4.254, "structure_is_from": "the Materials Project"}], "energy_above_that_mixture_meV_per_atom": 17}, "structure": {"cell": {"a": 11.91, "b": 7.586, "c": 7.117, "beta": 119.61}, "sites": [["Tl", "4i", 0.3758, 0, 0.6018], ["Sr", "2a", 0, 0, 0], ["Fe", "2c", 0, 0, 0.5], ["Fe", "4e", 0.25, 0.25, 0], ["F", "4i", 0.1315, 0, 0.4107], ["F", "4i", 0.2712, 0, 0.0886], ["F", "8j", 0.0894, 0.1879, 0.7486], ["F", "8j", 0.1502, 0.2722, 0.1424]], "relaxed_in": "r²SCAN+U (U = 2.5 eV on Fe)", "before_relaxation": {"source": "a calculated one from the Alexandria database", "space_group": "R-3m", "cell": {"a": 7.705, "c": 17.233}, "sites": [["Tl", "6c", 0, 0, 0.3776], ["Sr", "3a", 0, 0, 0], ["Fe", "9d", 0.5, 0, 0.5], ["F", "18h", 0.122, 0.878, 0.1517], ["F", "18h", 0.1547, 0.8453, 0.7201]]}}, "notes_on_the_results": {"notes": ["The crystal's relaxation began in space group R-3m with 18 atoms in the primitive cell, and didn't keep that symmetry.", "Through its 3 F, Tl shares corners with 3 Sr and 3 Fe. Through its 12 F, Sr shares faces with 6 Fe, and corners with 6 Tl. Through its 6 F, each Fe shares faces with 2 Sr, and corners with 2 Tl and 4 Fe (Fe–F–Fe 144 to 148°).", "The formation energy is relative to hcp Tl, fcc Sr (ferromagnetic in r²SCAN, unlike the real metal; the moments lower that metal by about 8 meV per Sr atom), Fe's fitted energy and F₂'s fitted energy.", "The magnetic order is undecided, since the lowest states are too close to rank with confidence.", "Occupations of the d shells' natural orbitals, out of 1 for each spin, with U = 2.5 eV on Fe: Fe2, majority 1.00, 0.99 × 4 and minority 0.22, 0.19, 0.10, 0.08 × 2; Fe1, majority 1.00 × 3, 0.99 × 2 and minority 0.96, 0.11, 0.06, 0.03 × 2.", "The electrons with a U may settle in several states, and this is the lowest that a search found in this cell. The orbitals with a U have less symmetry than the starting structure, and the atoms were free to follow.", "The band gap is direct, at the zone-boundary point k = (0.5, 0.5, −0.5). Both edges of the gap belong to the minority spin. Here k is in the reciprocal axes of the conventional cell.", "Spin–orbit coupling changes the gap by at most a third, and on average narrows the direct gaps by under a third of the least one, so the bands are taken not to be inverted by it."]}, "run_times": {"relaxation_and_ground_state": ["The learned potential PET-OMat, first guess at the structure, which DFT may not use (18 atoms): 16 s on 4 vCPUs (AMD EPYC).", "Our DFT code, r²SCAN+U single point, 9 runs (18 atoms): from 20 s (98 k-points, light settings) to 68 s (50 k-points, spin-polarised) on 4 vCPUs (Intel Xeon), summing to 5.7 min.", "Our DFT code, r²SCAN+U single point, 19 runs (spin-polarised): from 10 s (18 atoms, 72 k-points, light settings) to 62 s (36 atoms, 64 k-points, light settings) on 16 vCPUs, summing to 7.6 min.", "Our DFT code, r²SCAN+U search for the lowest filling of the orbitals, 3 runs (18 atoms, spin-polarised, light settings): from 45 s (12 k-points) to 9.2 min (2×2×2 k-mesh) on 4 vCPUs (Intel Xeon), summing to 18 min.", "Our DFT code, r²SCAN+U relaxation, 14 runs (spin-polarised): from 16 s (18 atoms, 5×5×5 k-mesh, 8 steps) to 3.9 min (36 atoms, 200 k-points, 2 steps) on 16 vCPUs, summing to 20 min.", "Our DFT code, r²SCAN+U single point with band energies, 4 runs (18 atoms, spin-polarised): from 20 s (48 k-points, bands at 19 k-points) to 72 s (144 k-points, bands at 248 k-points) on 16 vCPUs (Intel Xeon), summing to 2.9 min.", "Our DFT code, r²SCAN+U+SOC single point with band energies, 2 runs (18 atoms, 48 k-points): 30 s (with a search for the band edges over many further k-points) and 71 s (bands at 19 k-points) on 16 vCPUs.", "Together these used 10 vCPU-hours."]}}